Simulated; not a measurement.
{"formula": "YBi2O4F", "space_group": "P4/mmm", "property": "Seebeck coefficient against doping and temperature", "of": {"carriers": "electrons"}, "method": {"name": "Boltzmann equation at a constant relaxation time, on r²SCAN's bands with spin–orbit coupling", "program": "The DFT code and BoltzTraP2 26.3.1", "known_error": "In our only tests with gaps over 1 eV in r²SCAN, on three oxides and TiCoSb, whose gaps reach 2.2 eV, it fell short of all 14 measured coefficients, typically by a third. Our checks add no k-points between the lines that a note describes, so a value can occasionally be off by several times what they show, above all where many bands cross near an edge, as in a supercell."}, "notes": ["Each mass is that of one parabolic band with as many electrons and the same conductivity or Seebeck coefficient.", "The values without an axis are for grains of all orientations side by side.", "While one sign of carrier conducts, the coefficient depends on how the relaxation time changes with energy, and not on its length. The second set of values has scattering in proportion to the density of states, which in doped crystals missed measurements by more, nearly always falling short, and sometimes had the wrong sign.", "The highest power factor is sought among the dopings of 10¹⁷ to 10²¹ per cm³ that give the coefficient the carriers' own sign, and leave the Fermi level within 0.5 eV of the gap.", "Doping only moves the Fermi level in the static crystal's bands, which is crude at 10²¹ per cm³. Phonon drag and polarons are left out, and whether the crystal can be so doped or so heated isn't calculated.", "The remaining notes are on the crystal's structure and ground state.", "The gap in r²SCAN is typically 20 to 30% too narrow, by our tests.", "With spin–orbit coupling a gap in r²SCAN is usually too narrow, so it needn't be nearer the real one than the gap without."], "caution": "Some of these results are doubtful; see the notes after them.", "values": {"net_doping_per_cm3": [1e+18, 1e+19, 1e+20, 1e+21], "seebeck_coefficient_microvolt_per_K": {"300 K": [-343, -160, -45, null], "600 K": [-434, -241, -87, null], "900 K": [-489, -294, -124, null]}, "seebeck_coefficient_with_scattering_by_density_of_states_microvolt_per_K": {"300 K": [-296, -120, -24, null], "600 K": [-383, -193, -50, null], "900 K": [-434, -240, -76, null]}, "seebeck_coefficient_by_axis_microvolt_per_K": {"a": {"300 K": [-344, -160, -46, null], "600 K": [-436, -243, -90, null], "900 K": [-492, -297, -128, null]}, "c": {"300 K": [-341, -157, -42, null], "600 K": [-429, -236, -80, null], "900 K": [-480, -285, -111, null]}}, "conductivity_over_relaxation_time_1e18_per_ohm_m_s": {"300 K": [0.089, 0.88, 7.8, null], "600 K": [0.085, 0.84, 7.7, null], "900 K": [0.081, 0.81, 7.5, null]}, "conductivity_over_relaxation_time_by_axis_1e18_per_ohm_m_s": {"a": {"300 K": [0.097, 0.95, 8.7, null], "600 K": [0.093, 0.92, 8.6, null], "900 K": [0.09, 0.89, 8.4, null]}, "c": {"300 K": [0.075, 0.73, 6.1, null], "600 K": [0.07, 0.68, 5.9, null], "900 K": [0.064, 0.63, 5.6, null]}}, "undoped_seebeck_coefficient_microvolt_per_K": {"900 K": -481}, "undoped_seebeck_coefficient_with_scattering_by_density_of_states_microvolt_per_K": {"900 K": -863}, "undoped_seebeck_coefficient_by_axis_microvolt_per_K": {"a": {"900 K": -712}, "c": {"900 K": -56}}, "undoped_conductivity_over_relaxation_time_1e18_per_ohm_m_s": {"900 K": 0.0006}, "undoped_conductivity_over_relaxation_time_by_axis_1e18_per_ohm_m_s": {"a": {"900 K": 0.00058}, "c": {"900 K": 0.00063}}, "undoped_carriers_of_each_sign_per_cm3": {"900 K": 5800000000000000.0}, "fermi_level_above_the_conduction_band_bottom_eV": {"300 K": [-0.04, 0.04, 0.23, null], "600 K": [-0.13, 0.0, 0.22, null], "900 K": [-0.25, -0.06, 0.2, null]}, "conductivity_mass_in_electron_masses": {"300 K": [0.32, 0.32, 0.36, null], "600 K": [0.33, 0.33, 0.37, null], "900 K": [0.35, 0.35, 0.38, null]}, "seebeck_mass_in_electron_masses": {"300 K": [0.31, 0.31, 0.33, null], "600 K": [0.31, 0.32, 0.33, null], "900 K": [0.32, 0.32, 0.34, null]}, "highest_power_factor_over_relaxation_time_1e10_W_per_m_K2_s": {"300 K": 2.3, "600 K": 6.3, "900 K": 11}, "doping_at_that_power_factor_per_cm3": {"300 K": 2e+19, "600 K": 4e+19, "900 K": 9e+19}, "seebeck_coefficient_at_that_power_factor_microvolt_per_K": {"300 K": -131, "600 K": -132, "900 K": -133}, "gap_of_these_bands_eV": 1.58}, "structure": {"cell": {"a": 3.803, "c": 8.534}, "sites": [["Y", "1a", 0, 0, 0], ["Bi", "2h", 0.5, 0.5, 0.2951], ["O", "4i", 0, 0.5, 0.163], ["F", "1b", 0, 0, 0.5]], "relaxed_in": "r²SCAN", "starting_structure": "a calculated one from the Open Quantum Materials Database"}, "ground_state": {"method": "r²SCAN", "program": "dft", "energy_above_hull_meV_per_atom": 30, "magnetic_order": "none"}, "notes_on_the_results": {"notes": ["The bands have a gap of 1.58 eV, against a gap of 1.72 eV without spin–orbit coupling.", "Within 0.3 eV of their bottom, the conduction bands have minima at Γ (one valley).", "The sums count the calculated bands' states within 1.2 eV of the band edges, with BoltzTraP2's limit on the Fermi function's argument (fd._FD_XMAX) set to 60. For the second set, our script finds the mean squared velocity at each energy in bins of 0.005 meV, on up to eight randomly shifted k-meshes.", "BoltzTraP2 interpolated the bands from 781 k-points that symmetry leaves distinct, and misses further points near the edges by about 1 meV. The crystal's lattice planes lie up to 8.5 Å apart, so each k-point near a band edge was put on a line of 12 across the zone, at right angles to those planes. As a check, the sums were repeated with lines of half as many, and with a Fourier series that is smoother from one line to the next, each time with other random shifts. That changes the given tables of Seebeck coefficients and conductivities by 1% or less, with a coefficient's size taken as at least 86 μV/K and at most 500.", "The undoped values hang on the gap, and the coefficient above all on the assumption that electrons and holes have the same relaxation time. At 900 K they hold only for a perfect crystal, since a real one's defects can outnumber so few carriers. At 300 and 600 K so few carriers cross the gap that they aren't given.", "A null Seebeck coefficient at one doping is where the Fermi level would lie over 0.5 eV beyond the gap, which wasn't calculated."]}, "run_times": {"this_property": ["r²SCAN+SOC single point with band energies, 3 runs (8 atoms, 72 k-points): from 8 s (bands at 40 k-points) to 19 s (bands at 142 k-points) on 16 vCPUs (Intel Xeon), summing to 41 s.", "r²SCAN+SOC single point with band energies, 3 runs (8 atoms, 72 k-points): from 54 s (bands at 170 k-points) to 70 s (bands at 169 k-points) on 4 vCPUs (Intel Xeon), summing to 3.0 min.", "BoltzTraP2, band interpolation and Boltzmann transport, 3 runs (8 atoms, 6 bands): from 15 s to 16 s (both of those: 781 irreducible k-points) on 4 vCPUs (AMD EPYC), summing to 46 s.", "BoltzTraP2, band interpolation and search for valleys (8 atoms, 6 bands, 279 irreducible k-points): 2 s on 4 vCPUs (AMD EPYC).", "Together these used 26 vCPU-minutes."]}}